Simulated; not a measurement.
{"formula": "Ba11W4O23", "space_group": "P1", "property": "orbital make-up of the electronic states", "method": {"name": "r²SCAN, with Löwdin's projections of the states", "program": "our DFT code", "known_error": "In our tests on 61 crystals, our DFT code and VASP agreed within 0.05 eV on a centre and 1 point on a share nine times in ten, but another choice of orbitals often changes a share by 10 to 60% of itself, and typically moves a centre by 0.1 eV, or by 0.3 for an early metal's d and 0.7 for a metal's p."}, "notes": ["Our DFT code projects the states on free atoms' orbitals, made orthogonal by Löwdin's method, and our own script averages over energy, so counts and shares are approximate.", "A shell's centre is the mean energy of the middle 80% of its filled states, over all its element's atoms, and its marks are the means around their 10% and 90% points. Its count includes its share of the bonds, so a formally empty shell has one too.", "What a shell has below the lowest energy that is counted, as in the 2s bands of N, O and F, is left out, so its count can be short.", "Energies are from the valence-band top, and states are counted down to −12 eV, or −17 for Ba 5p. A shell may have gaps between its marks, so its centre is a mean and needn't be a level. Weight in a distant band can pull a mark far out, and the centre too.", "The shares of the highest filled and the lowest empty state are means over any states that are degenerate with them. Those within 0.3 eV can differ, since a flatter band nearby can outweigh that state.", "The rest of the states lies in shells that aren't named, such as most elements' outer s, or in no orbital, as between the atoms. Most metals' empty p shells aren't projected on, so their neighbours' counts and shares take in part of that weight.", "The empty d shell of Ba is projected on for the shares, and not for the counts.", "The d shell of Ba is wide enough to take in part of the neighbours' states, so its weight in the filled states can be too high.", "These states are calculated without spin–orbit coupling, which would split Ba 5p and W 5d.", "The remaining notes are on the crystal's structure and ground state.", "In a wide-gap oxide of Ti, V, Nb, Ta, Mo or W, the gap in r²SCAN is typically 0 to 15% below the measured edge of absorption, by our tests."], "caution": "The crystal's structure or ground state is in some doubt; see the notes after the results.", "values": {"filled_shells": {"Ba 5p": {"electrons_per_atom": 5.9, "centre_eV": -10.59, "lower_mark_eV": -11.0, "upper_mark_eV": -9.4}, "W 5d": {"electrons_per_atom": 3.1, "centre_eV": -3.75, "lower_mark_eV": -4.6, "upper_mark_eV": -3.2}, "O 2p": {"electrons_per_atom": 5.1, "centre_eV": -1.77, "lower_mark_eV": -4.0, "upper_mark_eV": -0.3}}, "shares_within_0.3_eV_of_the_valence_band_top_percent": {"O 2p": 94, "Ba 5d": 3, "the rest": 3}, "shares_within_0.3_eV_of_the_conduction_band_bottom_percent": {"W 5d": 55, "O 2p": 21, "Ba 5d": 18, "the rest": 5}, "shares_of_the_highest_filled_state_percent": {"O 2p": 94, "Ba 5d": 3, "the rest": 3}, "shares_of_the_lowest_empty_state_percent": {"W 5d": 55, "Ba 5d": 24, "O 2p": 15, "the rest": 6}}, "structure": {"cell": {"a": 12.037, "b": 12.253, "c": 12.359, "alpha": 60.48, "beta": 60.45, "gamma": 60.98}, "sites": [["Ba", "1a", 0, 0, 0], ["Ba", "1a", 0.0097, 0.9262, 0.5585], ["Ba", "1a", 0.0139, 0.5412, 0.5652], ["Ba", "1a", 0.0753, 0.1545, 0.1951], ["Ba", "1a", 0.0914, 0.5957, 0.1914], ["Ba", "1a", 0.0986, 0.1622, 0.6096], ["Ba", "1a", 0.2273, 0.767, 0.7845], ["Ba", "1a", 0.2274, 0.7868, 0.2522], ["Ba", "1a", 0.222, 0.2249, 0.8208], ["Ba", "1a", 0.3398, 0.1974, 0.2483], ["Ba", "1a", 0.3875, 0.5225, 0.5822], ["Ba", "1a", 0.4942, 0.5147, 1.0007], ["Ba", "1a", 0.4862, 0.9486, 0.56], ["Ba", "1a", 0.4986, 0.9649, 0.0317], ["Ba", "1a", 0.6213, 0.1531, 0.6222], ["Ba", "1a", 0.6511, 0.5637, 0.2038], ["Ba", "1a", 0.7243, 0.2137, 0.2356], ["Ba", "1a", 0.6627, 0.5703, 0.6161], ["Ba", "1a", 0.7144, 0.2157, 0.8433], ["Ba", "1a", 0.7175, 0.7442, 0.8085], ["Ba", "1a", 0.7251, 0.8121, 0.2447], ["Ba", "1a", 1.0028, 0.5286, 0.9675], ["W", "1a", 0.3587, 0.3679, 0.9142], ["W", "1a", 0.3589, 0.8706, 0.9078], ["W", "1a", 0.3692, 0.3677, 0.4036], ["W", "1a", 0.3665, 0.8574, 0.4085], ["W", "1a", 0.8528, 0.8765, 0.4058], ["W", "1a", 0.8627, 0.873, 0.8999], ["W", "1a", 0.8629, 0.3729, 0.9006], ["W", "1a", 0.8802, 0.3684, 0.4011], ["O", "1a", 0.2579, 0.5222, 0.3254], ["O", "1a", 0.2476, -0.0175, 0.019], ["O", "1a", 0.252, 0.5292, 0.8163], ["O", "1a", 0.3311, 0.2119, 0.4754], ["O", "1a", 0.2891, 0.4368, 0.0548], ["O", "1a", 0.2384, -0.0469, 0.5306], ["O", "1a", 0.2367, 0.7673, 1.0141], ["O", "1a", 0.246, 0.7604, 0.4717], ["O", "1a", 0.2512, -0.0133, 0.792], ["O", "1a", 0.2099, 0.3019, -0.0021], ["O", "1a", 0.0061, 0.4474, 0.8113], ["O", "1a", 0.2894, -0.0148, 0.2705], ["O", "1a", 0.5174, 0.3743, 0.407], ["O", "1a", 0.2663, 0.3947, 0.5694], ["O", "1a", 0.4454, 0.7278, 0.5459], ["O", "1a", 0.4646, 0.7543, 0.0252], ["O", "1a", 0.5032, 0.4424, 0.8238], ["O", "1a", 0.4783, -0.023, 0.8019], ["O", "1a", 0.4289, 0.2934, 0.7761], ["O", "1a", 0.467, 0.2064, 0.0071], ["O", "1a", 0.4718, 0.3312, 0.2434], ["O", "1a", 0.469, 0.7585, 0.7989], ["O", "1a", 0.4834, -0.0421, 0.3414], ["O", "1a", 0.4999, 0.7565, 0.2917], ["O", "1a", 0.8314, 0.3139, 0.3157], ["O", "1a", 0.7037, 0.0171, 0.473], ["O", "1a", 0.7292, 0.7828, 0.4745], ["O", "1a", 0.737, 0.3424, 0.5541], ["O", "1a", 0.7449, -0.0191, 0.0098], ["O", "1a", 0.7509, 0.7591, 0.007], ["O", "1a", 0.7551, -0.018, 0.7828], ["O", "1a", 0.7188, 0.3004, 0.9931], ["O", "1a", 0.7648, 0.4861, 1.0091], ["O", "1a", 0.775, 0.5141, 0.7737], ["O", "1a", 0.857, 0.5337, 0.2698], ["O", "1a", 0.8173, 0.9712, 0.2416], ["O", "1a", 0.8933, 0.7836, 0.5676], ["O", "1a", 0.9412, 0.4307, 0.4702], ["O", "1a", 0.9737, 0.7696, 0.0119], ["O", "1a", 0.9718, -0.0103, 0.7909], ["O", "1a", 0.9795, 0.7614, 0.7939], ["O", "1a", 0.9813, 0.9642, 0.3402], ["O", "1a", 0.9966, 0.7407, 0.3335], ["O", "1a", 0.954, 0.2344, 1.0261], ["O", "1a", 1.0413, 0.2308, 0.387], ["O", "1a", 0.9569, 0.26, 0.7953]], "relaxed_in": "r²SCAN", "starting_structure": "a calculated one from the Materials Project"}, "ground_state": {"method": "r²SCAN", "program": "our DFT code", "energy_above_hull_meV_per_atom": 5, "magnetic_order": "none"}, "notes_on_the_results": {"notes": ["The highest energy at which Ba 5p holds most of the states is −10.03 eV, and the next band begins 5.50 eV above that.", "The remaining notes are on the crystal's structure and ground state.", "The crystal's relaxation moved far from the starting structure."]}, "run_times": {"this_property": ["Our DFT code, r²SCAN single point with density of states, 2 runs (76 atoms, 3×3×3 k-mesh, 252-point k-mesh for the density of states): 41 to 44 min each on 16 vCPUs (AMD EPYC).", "Of these, the runs added for the analysis of the shells (methods run: r²SCAN) used 12 vCPU-hours.", "Of these, the runs added for the analysis of the band edges (methods run: r²SCAN) used 11 vCPU-hours.", "A calculation may also rest on runs that weren't added for it."]}}